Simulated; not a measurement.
{"material": "amorphous SiO₂/largely crystalline HfO₂ with an oxide layer of Ti, at 10.9×10¹⁴ cations/cm²", "family": "thinner and thicker dipole layers between amorphous silica and largely crystalline hafnia", "design": {"dopant": "Ti", "codopant": null, "share": 50, "cations": 12}, "added_cations_1e14_per_cm2": {"Ti": 10.88}, "method": "Learned potentials made this structure. NEP89 quenched the two films, and PET-MAD relaxed them, and then, with every mass set to 25 u, melted the middle of the stack at 5000 K, held it at 3200 K for 4.5 ps, cooled it to 1400 K in 9 ps and then to 100 K, and relaxed it. r²SCAN at 500 eV (PAW, Γ point, dipole correction) then relaxed it for up to 12 steps, towards 0.12 eV/Å. Atoms tagged 0 stayed where the potentials put them, and those tagged 2 moved as one body. The undoped stacks' and crystalline oxides' values were calculated beforehand in the DFT code, with the same PAW files. A threshold shift is the vacuum step of a blank, which is the same stack with a layer of HfO₂, less this stack's. The blank's layer has as many cations as this one. What HSE06 adds to the blank is taken from a blank with eight. No cell was tested for whether bonds still join the silica to the hafnia.", "check_against_measurements": "At this dose the method failed its check. With La, Al and Y, mean shifts from the blank were 0.37 V off, where predicting no shift gives 0.29, though the three came out in the measured order. From the stack with no layer, which wasn't the check's zero, they were 0.20 V off. The measured values were interpolated or scaled from other doses, and the other elements and quantities are unchecked at this one. Measured with Ti alone, in other stacks: about +0.25 V for 1 nm of its oxide (Maeng et al., Applied Physics Letters 96, 082905, 2010).", "limits": "There is no silicon channel, gate metal or fixed charge, and the layer was put at the interface by hand. The potentials have no explicit long-range electrostatics. PET-MAD's energies favour large dipoles more than r²SCAN's do, so it probably exaggerates differences between layers. The slab's free faces can set its gap. The melt's height is fixed by an assumed volume for each oxide, which the added thickness mostly repeats.", "note": "This is one small glass. Its step scatters from glass to glass by 0.6 to 1.2 V, depending on the layer, so only the mean of many is a prediction. A state's shares are as the DFT code divides it among the atoms, and another division would give other shares.", "zero_of_the_shifts": "The blank only adds HfO₂ to HfO₂, which should shift nothing, yet its vacuum step lies 0.41 ± 0.05 V from that of the stack with no layer, for an unknown cause. So the zero of these shifts is unsure by about that much, and those from the blank were mostly more negative than the measured ones. This layer's mean shift is negative from the blank and positive from the stack with no layer, so the calculation doesn't show which way it moves a threshold.", "threshold_shift_of_all_cells_V": {"mean": -0.198, "standard_error": 0.073, "cells": 126, "mean_from_the_stack_with_no_layer": 0.211}, "r2SCAN": {"vacuum_step_hafnia_less_silica_eV": -1.043, "slab_gap_eV": 2.829, "highest_filled_state_shares": {"O": 0.93, "Si": 0.07, "Hf": 0.0, "Ti": 0.0}, "lowest_empty_state_shares": {"O": 0.2, "Si": 0.0, "Hf": 0.01, "Ti": 0.79}, "threshold_shift_V": -0.902, "largest_force_left_eV_per_angstrom": 0.124, "dopants": {"Ti": {"effective_coordination_number": 4.6, "oxygen_bond_angstrom": 1.893, "share_of_its_oxygens_on_Si": 0.14, "share_of_its_oxygens_on_Hf": 0.62}}, "Si_O_Si_bridges": 44, "oxygens_on_one_Si": 7, "O_O_bonds": 0}, "structure_from_the_learned_potentials": {"cell_angstrom": [10.5, 10.5, 30.0], "elements": "O O O O O Si Si O O O O O O O Si O O Si O O O Si Si Si Si O O Si O O O Si O Si O O O O O O O Si O O O Si O Si O O Si Si O O Si O Si O O Si Si O O O Si O Si O O Si O Si Hf Hf Hf Hf Hf O O O O Hf O O Hf O Hf Hf Hf O O O O Hf O Hf O O O O O O O O O O O O O O O Hf Hf O Hf O Hf O O O Hf O Hf O O O O Hf O Hf O Hf Hf Hf O O O O O O O O O Hf O Ti Ti Ti Ti O O O O O Ti Ti Ti Ti Ti O O O O Ti O O O Ti O O Ti O O O O O O O O O", "tags": "111011110011111000011110100010110000011011011000010000010010110001100001212121212122212122111222111222212211211212212212111122111111212212212211111111111111111111111111111111111111", "positions_angstrom": [[9.307, 7.228, 13.886], [2.668, 5.353, 12.535], [2.183, 4.621, 10.004], [6.349, 4.383, 5.723], [6.929, 9.081, 9.093], [9.286, 8.843, 13.775], [1.944, 4.278, 11.589], [4.843, 6.764, 11.897], [3.03, 7.819, 6.075], [0.044, 4.913, 8.453], [0.058, 0.144, 10.038], [8.143, 3.242, 12.084], [8.176, 10.418, 11.092], [6.88, 5.253, 11.393], [3.829, 6.332, 13.116], [4.617, 9.996, 6.244], [5.6, 1.878, 5.729], [1.66, 4.864, 8.51], [2.139, 3.711, 7.477], [9.773, 9.427, 15.241], [7.211, 7.905, 11.42], [6.75, 3.657, 11.355], [2.413, 8.392, 9.237], [7.954, 4.515, 5.987], [6.213, 6.664, 11.038], [3.749, 8.804, 8.424], [10.024, 2.492, 7.409], [2.183, 3.877, 5.856], [6.608, 3.022, 9.85], [4.959, 3.397, 7.802], [2.704, 2.721, 17.287], [9.635, 3.065, 11.453], [3.728, 3.622, 5.427], [8.817, 10.15, 6.123], [9.662, 0.844, 5.392], [1.021, 2.878, 5.261], [1.15, 9.013, 8.422], [4.297, 0.859, 12.477], [6.186, 6.649, 9.387], [2.187, 6.271, 7.914], [0.33, 4.109, 11.83], [4.136, 2.227, 11.641], [5.723, 0.973, 8.202], [9.315, 8.464, 9.788], [2.337, 7.813, 10.632], [6.803, 7.678, 8.274], [1.872, 5.429, 5.448], [10.202, 9.527, 8.906], [5.679, 7.827, 7.105], [2.997, 7.571, 13.792], [5.149, 3.364, 6.175], [10.038, 2.383, 5.781], [9.385, 9.998, 7.624], [8.171, 4.303, 7.603], [5.798, 0.552, 6.62], [4.229, 2.024, 10.033], [9.48, 3.697, 8.351], [8.848, 3.365, 5.241], [10.084, 1.624, 12.033], [4.233, 8.568, 6.91], [7.876, 8.984, 10.406], [9.369, 3.106, 9.843], [7.244, 10.468, 6.24], [8.555, 5.945, 5.471], [9.135, 7.288, 6.19], [2.686, 2.872, 11.917], [5.402, 2.359, 8.976], [8.223, 7.359, 7.549], [0.26, 7.228, 6.368], [1.817, 6.752, 6.403], [8.934, 8.699, 5.388], [9.769, 0.158, 11.468], [0.945, 1.396, 24.323], [4.932, 5.11, 20.656], [3.539, 3.146, 23.238], [10.157, 8.291, 20.572], [8.788, 6.646, 23.215], [6.473, 4.024, 20.017], [2.423, 4.894, 22.942], [6.914, 1.508, 19.771], [7.668, 4.897, 22.93], [4.77, 5.585, 16.344], [4.91, 3.15, 24.711], [7.352, 10.14, 24.748], [6.204, 1.394, 24.334], [0.288, 5.128, 15.454], [3.54, 6.648, 23.235], [7.281, 2.935, 15.794], [8.786, 10.146, 23.214], [2.097, 3.143, 24.759], [6.207, 6.735, 20.215], [0.508, 8.683, 18.669], [3.463, 0.041, 17.365], [6.205, 4.896, 24.331], [10.154, 3.145, 24.69], [0.949, 4.893, 24.325], [6.018, 0.695, 16.921], [8.948, 10.045, 21.055], [1.836, 1.426, 19.482], [4.95, 1.402, 22.753], [4.95, 8.396, 22.751], [7.353, 6.646, 24.746], [2.095, 6.646, 24.752], [3.725, 10.237, 20.806], [7.669, 8.395, 22.927], [10.197, 1.399, 22.733], [5.863, 9.055, 18.694], [9.14, 6.584, 21.183], [10.197, 8.4, 22.735], [6.227, 9.961, 20.929], [3.216, 8.227, 19.151], [6.206, 8.393, 24.33], [10.346, 5.01, 20.466], [7.353, 3.147, 24.748], [0.949, 8.397, 24.322], [3.851, 6.738, 21.214], [3.538, 10.149, 23.234], [4.909, 10.149, 24.706], [4.422, 2.065, 18.965], [2.094, 10.146, 24.755], [2.124, 9.985, 18.976], [8.768, 5.016, 19.114], [5.134, 1.242, 20.685], [3.896, 3.21, 21.082], [10.156, 6.647, 24.689], [4.909, 6.647, 24.711], [9.05, 3.13, 21.018], [4.866, 8.426, 20.491], [7.945, 2.787, 17.65], [2.195, 6.594, 18.319], [1.076, 3.351, 20.768], [2.588, 3.305, 19.325], [8.786, 3.147, 23.215], [0.183, 1.423, 20.711], [2.421, 1.398, 22.94], [10.197, 4.894, 22.737], [6.453, 6.093, 17.544], [2.424, 8.4, 22.941], [4.947, 4.9, 22.752], [0.969, 9.988, 20.737], [10.153, 10.152, 24.688], [7.668, 1.395, 22.936], [1.533, 7.922, 16.568], [7.713, 10.117, 19.437], [7.823, 9.568, 13.843], [4.906, 0.63, 14.178], [9.266, 5.987, 15.275], [7.78, 10.301, 15.537], [4.576, 1.824, 17.161], [10.133, 9.489, 12.543], [3.875, 1.617, 15.286], [2.792, 5.363, 16.629], [2.03, 10.093, 14.874], [4.691, 5.702, 14.372], [2.896, 8.53, 15.283], [7.897, 3.128, 19.491], [10.211, 8.693, 16.947], [5.307, 9.236, 16.942], [7.544, 6.467, 18.917], [7.971, 4.673, 15.203], [6.823, 8.821, 16.161], [1.326, 2.518, 15.176], [9.372, 1.262, 19.2], [9.677, 1.451, 17.333], [8.687, 10.081, 17.422], [4.213, 7.637, 16.607], [5.41, 3.514, 16.494], [2.077, 1.059, 15.937], [8.787, 1.492, 15.665], [1.213, 4.783, 18.606], [1.326, 3.896, 16.417], [5.389, 3.194, 12.123], [4.594, 9.536, 14.975], [0.018, 3.014, 17.358], [0.785, 0.337, 17.217], [6.565, 1.322, 14.548], [0.993, 6.692, 20.156], [8.444, 8.126, 19.259], [3.73, 5.176, 19.038], [9.317, 7.127, 16.771]]}, "structure_after_r2SCAN": {"cell_angstrom": [10.5, 10.5, 30.0], "elements": "O O O O O Si Si O O O O O O O Si O O Si O O O Si Si Si Si O O Si O O O Si O Si O O O O O O O Si O O O Si O Si O O Si Si O O Si O Si O O Si Si O O O Si O Si O O Si O Si Hf Hf Hf Hf Hf O O O O Hf O O Hf O Hf Hf Hf O O O O Hf O Hf O O O O O O O O O O O O O O O Hf Hf O Hf O Hf O O O Hf O Hf O O O O Hf O Hf O Hf Hf Hf O O O O O O O O O Hf O Ti Ti Ti Ti O O O O O Ti Ti Ti Ti Ti O O O O Ti O O O Ti O O Ti O O O O O O O O O", "tags": "111011110011111000011110100010110000011011011000010000010010110001100001212121212122212122111222111222212211211212212212111122111111212212212211111111111111111111111111111111111111", "positions_angstrom": [[9.234, 7.389, 13.721], [2.658, 5.398, 12.502], [2.176, 4.641, 10.003], [6.349, 4.383, 5.723], [6.938, 9.084, 9.078], [9.304, 8.99, 13.686], [1.901, 4.324, 11.584], [4.773, 6.896, 11.77], [3.03, 7.819, 6.075], [0.044, 4.913, 8.453], [0.064, 0.19, 9.985], [8.092, 3.294, 12.08], [8.2, 10.443, 11.03], [6.768, 5.267, 11.404], [3.776, 6.47, 13.002], [4.617, 9.996, 6.244], [5.6, 1.878, 5.729], [1.66, 4.864, 8.51], [2.139, 3.711, 7.477], [9.695, 9.535, 15.192], [7.214, 7.915, 11.394], [6.683, 3.672, 11.35], [2.411, 8.404, 9.242], [7.954, 4.515, 5.987], [6.181, 6.702, 11.01], [3.749, 8.804, 8.424], [10.024, 2.492, 7.409], [2.183, 3.877, 5.856], [6.577, 3.005, 9.86], [4.959, 3.397, 7.802], [2.703, 3.028, 16.96], [9.59, 3.13, 11.451], [3.728, 3.622, 5.427], [8.817, 10.15, 6.123], [9.662, 0.844, 5.392], [1.021, 2.878, 5.261], [1.15, 9.013, 8.422], [4.225, 0.83, 12.289], [6.198, 6.641, 9.366], [2.187, 6.271, 7.914], [0.281, 4.184, 11.813], [4.048, 2.256, 11.564], [5.723, 0.973, 8.202], [9.331, 8.466, 9.794], [2.314, 7.817, 10.63], [6.803, 7.678, 8.274], [1.872, 5.429, 5.448], [10.202, 9.527, 8.906], [5.679, 7.827, 7.105], [2.913, 7.691, 13.662], [5.149, 3.364, 6.175], [10.038, 2.383, 5.781], [9.385, 9.998, 7.624], [8.171, 4.303, 7.603], [5.798, 0.552, 6.62], [4.144, 2.093, 9.958], [9.48, 3.697, 8.351], [8.848, 3.365, 5.241], [10.056, 1.689, 12.003], [4.233, 8.568, 6.91], [7.888, 8.993, 10.39], [9.329, 3.131, 9.843], [7.244, 10.468, 6.24], [8.555, 5.945, 5.471], [9.135, 7.288, 6.19], [2.614, 2.899, 11.897], [5.381, 2.359, 8.966], [8.223, 7.359, 7.549], [0.26, 7.228, 6.368], [1.817, 6.752, 6.403], [8.934, 8.699, 5.388], [9.785, 0.228, 11.414], [0.969, 1.827, 23.99], [5.031, 5.513, 20.304], [3.564, 3.577, 22.905], [10.232, 8.724, 20.273], [8.812, 7.077, 22.882], [6.539, 4.313, 19.83], [2.447, 5.326, 22.61], [6.932, 1.878, 19.415], [7.692, 5.328, 22.597], [4.766, 5.768, 16.181], [4.934, 3.581, 24.378], [7.376, 10.571, 24.415], [6.228, 1.825, 24.001], [0.31, 5.417, 15.074], [3.564, 7.079, 22.902], [7.249, 3.154, 15.454], [8.81, 10.577, 22.881], [2.121, 3.574, 24.426], [6.304, 7.12, 19.828], [0.497, 9.25, 18.385], [3.421, 0.356, 17.078], [6.229, 5.327, 23.998], [10.179, 3.576, 24.357], [0.973, 5.324, 23.992], [5.952, 0.941, 16.611], [8.951, 10.43, 20.719], [1.857, 1.85, 19.185], [4.974, 1.833, 22.42], [4.974, 8.827, 22.418], [7.378, 7.077, 24.413], [2.119, 7.077, 24.419], [3.758, 10.666, 20.48], [7.693, 8.826, 22.594], [10.221, 1.83, 22.4], [5.93, 9.382, 18.421], [9.173, 7.028, 20.83], [10.222, 8.831, 22.402], [6.236, 10.38, 20.63], [3.245, 8.651, 18.879], [6.23, 8.824, 23.997], [10.418, 5.442, 20.138], [7.377, 3.578, 24.415], [0.973, 8.828, 23.99], [3.905, 7.114, 20.862], [3.562, 10.58, 22.901], [4.933, 10.58, 24.373], [4.432, 2.416, 18.647], [2.118, 10.578, 24.422], [2.174, 10.406, 18.743], [8.799, 5.356, 18.812], [5.168, 1.678, 20.369], [3.92, 3.65, 20.739], [10.18, 7.078, 24.356], [4.933, 7.078, 24.378], [9.102, 3.53, 20.703], [4.9, 8.812, 20.175], [7.93, 3.142, 17.302], [2.32, 6.96, 17.973], [1.124, 3.774, 20.482], [2.629, 3.697, 19.004], [8.81, 3.578, 22.882], [0.216, 1.878, 20.4], [2.446, 1.829, 22.607], [10.221, 5.325, 22.404], [6.51, 6.334, 17.238], [2.448, 8.831, 22.609], [4.972, 5.332, 22.419], [1.004, 10.43, 20.499], [10.177, 10.583, 24.355], [7.692, 1.826, 22.604], [1.481, 8.064, 16.428], [7.692, 10.525, 19.158], [7.879, 9.782, 13.631], [4.889, 0.736, 13.978], [9.232, 6.164, 15.087], [7.762, 10.586, 15.276], [4.518, 2.105, 16.85], [10.222, 9.589, 12.488], [3.858, 1.835, 14.955], [2.772, 5.593, 16.284], [1.956, 10.254, 14.666], [4.724, 5.908, 14.218], [2.764, 8.679, 15.14], [7.963, 3.487, 19.163], [9.797, 8.922, 17.005], [5.286, 9.476, 16.682], [7.658, 6.823, 18.497], [7.962, 4.863, 14.872], [6.821, 9.08, 15.921], [1.336, 2.785, 14.823], [9.398, 1.723, 18.886], [9.714, 1.895, 17.01], [8.605, 10.497, 17.174], [4.127, 7.834, 16.499], [5.394, 3.738, 16.179], [2.043, 1.302, 15.608], [8.797, 1.769, 15.346], [1.298, 5.188, 18.379], [1.371, 4.194, 16.019], [5.31, 3.19, 12.093], [4.51, 9.677, 14.813], [-0.005, 3.494, 17.012], [0.775, 0.845, 16.932], [6.568, 1.463, 14.258], [1.026, 7.156, 19.798], [8.631, 8.539, 18.758], [3.928, 5.508, 18.582], [9.156, 7.218, 16.662]]}, "run_times": ["melt and quench of 2 cells with the learned potential PET-MAD, 64 runs (180 atoms): 2,387 to 5,662 s each on 4 vCPUs (AMD EPYC, Intel Xeon).", "r²SCAN relaxation, 128 runs (180 atoms): 97 to 650 s each on 16 vCPUs (AMD EPYC, Intel Xeon).", "HSE06 single point, 4 runs (180 atoms): 464 to 600 s each on 16 vCPUs (AMD EPYC)."]}